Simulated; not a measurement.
{"formula": "CrVO3", "space_group": "P1", "property": "effective masses", "method": {"name": "r²SCAN+U without spin–orbit coupling or phonons, as the bare bands' conductivity masses, averaged over each edge's carriers at 300 K", "program": "The DFT code and BoltzTraP2 26.3.1"}, "notes": ["A carrier's mass is the harmonic mean over directions.", "The distance to the next band is the least at one k-point, among the states within 0.1 eV of the edge.", "The moments are held in their order, which a real crystal may have lost at 300 K. Another order, even of nearly the same energy, can halve or double a heavy mass.", "Values are capped at 50 mₑ. A heavier mass is only rough, and the interpolation's noise can make it far too light.", "These masses can depend strongly on the U, and with the same U two codes differed by a quarter in one of our tests. Real carriers in such a crystal may hop as small polarons, which are left out.", "The remaining notes are on the crystal's structure and ground state.", "In our tests on oxides, the gap in r²SCAN with a U missed measured ones by 0.5 eV on average, and was about as often too wide as too narrow.", "r²SCAN+U can choose the wrong magnetic order, or give one to a crystal that really has none."], "caution": "Some of these results are doubtful; see the notes after them.", "values": {"electron_mass_mₑ": 4.8, "electron_masses_by_direction_mₑ": {"at 4° from [1−10]": 3.0, "at 10° from [110]": 3.4, "normal to the ab plane": "over 50"}, "electron_density_of_states_mass_mₑ": 3.9, "effective_density_of_conduction_states_at_300_K_per_cm3": 2e+20, "distance_to_the_next_conduction_band_of_its_spin_eV": 0.29, "hole_mass_mₑ": 5.8, "hole_masses_by_direction_mₑ": {"at 6° from [1−10]": 2.9, "along [110]": 6.0, "normal to the ab plane": "over 50"}, "hole_density_of_states_mass_mₑ": 4.6, "effective_density_of_valence_states_at_300_K_per_cm3": 2.5e+20, "distance_to_the_next_valence_band_of_its_spin_eV": 0.13}, "structure": {"cell": {"a": 4.998, "b": 5.43, "c": 8.666, "alpha": 105.92, "beta": 89.84, "gamma": 117.39}, "sites": [["Cr", "1a", 0, 0, 0], ["Cr", "1a", 0.2072, 0.4166, 0.4], ["Cr", "1a", 0.5018, 1.0027, 0.4942], ["Cr", "1a", 0.7502, 0.5003, 0.2478], ["V", "1a", 0.251, 0.5072, 0.747], ["V", "1a", 0.4518, 0.9057, 0.1492], ["V", "1a", 0.7024, 0.403, 0.8987], ["V", "1a", 0.9526, 0.9077, 0.6488], ["O", "1a", 0.002, 0.7077, 0.1034], ["O", "1a", 0.0107, 0.708, 0.7989], ["O", "1a", 0.0498, 0.7064, 0.4478], ["O", "1a", 0.4086, 0.208, 0.6962], ["O", "1a", 0.448, 0.2085, 0.0476], ["O", "1a", 0.4516, 0.2104, 0.3517], ["O", "1a", 0.5103, 0.7146, 0.6011], ["O", "1a", 0.506, 0.7042, 0.2962], ["O", "1a", 0.5509, 0.712, 0.9487], ["O", "1a", 0.911, 0.2105, 0.2003], ["O", "1a", 0.9537, 0.2051, 0.8544], ["O", "1a", 0.9485, 0.2087, 0.543]], "relaxed_in": "r²SCAN+U (U = 1 eV on Cr and 1 eV on V)", "starting_structure": "a calculated one from the Materials Project"}, "ground_state": {"method": "r²SCAN+U", "program": "dft", "energy_above_hull_meV_per_atom": 9, "magnetic_order": "antiferromagnetic", "kind_of_order_is_decided_in_this_method": false}, "notes_on_the_results": {"notes": ["Electrons: 3.00 mₑ at 4° from [1−10], 3.43 at 10° from [110] and 4800 normal to the ab plane, with a harmonic mean of 4.80. Their density-of-states mass, with all bands and valleys, is 3.94 mₑ. At the edge's own wavevector, the next band of its spin lies 0.37 eV higher. Among the states within 0.1 eV of the edge, that vertical distance falls to about 0.29 eV.", "Holes: 2.88 mₑ at 6° from [1−10], 5.98 along [110] and 28000 normal to the ab plane, with a harmonic mean of 5.83. Their density-of-states mass, with all bands and valleys, is 4.62 mₑ. At the edge's own wavevector, the next band of its spin lies 0.22 eV lower. Among the states within 0.1 eV of the edge, that vertical distance falls to about 0.13 eV.", "The gap of these bands, 0.74 eV, is well under HSE06's, 2.15, but HSE06 can overstate the gaps of such compounds, so either may be the nearer.", "The magnetic cell is twice as large as the crystal's primitive cell. That folds the bands, so the next band can be the same one, brought from another wavevector.", "The remaining notes are on the crystal's structure and ground state.", "The magnetic order is undecided, since the lowest states are too close to rank with confidence.", "The gap depends on the order: in r²SCAN+U and on the same k-points, another state, with a net moment of 0.5 μB per formula unit, has a gap that is 0.16 eV wider."], "on_the_method": {"known_error": "We have no test on magnets or on bands as narrow as its electrons' and holes', whose masses depend strongly on the functional and the U, and whose real carriers often hop as small polarons."}}, "run_times": {"this_property": ["r²SCAN+U single point with band energies, 4 runs (40 atoms, 128 k-points, spin-polarised): from 2.3 min (bands at 82 k-points) to 13 min (bands at 320 k-points) on 16 vCPUs (Intel Xeon), summing to 27 min.", "BoltzTraP2, band interpolation and Boltzmann transport (40 atoms, 14 bands, 206 irreducible k-points): 6 s on 4 vCPUs (Intel Xeon).", "Together these used 7.1 vCPU-hours."]}}